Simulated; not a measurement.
{"formula": "NdMnPO", "space_group": "P4/nmm", "property": "refractive index and optical absorption", "method": {"name": "r²SCAN by independent particles, moved to HSE06's gap, without excitons, local fields, phonons or spin–orbit coupling", "program": "our DFT code", "known_error": "We have no test on magnets or with 4f electrons held in the core, and in our tests on 54 other crystals with direct gaps over 1.2 eV, it missed the refractive index measured below the gap by 3% on average."}, "notes": ["In a magnet one shift for all transitions is crude, and those within an ion's own shell, which colour many such crystals, are missing. The 4f electrons of Nd are held in the core, so every transition from or to them is missing, and the real crystal can absorb light below these onsets.", "The onsets share the error of HSE06's gap. In our tests on 44 magnetic insulators of 3d metals, HSE06 missed the measured gap, mostly an edge of absorption, by 0.7 eV on average, and was usually too wide.", "The remaining notes are on the crystal's structure and ground state.", "Nd is calculated as trivalent, with its 4f electrons held in the core, so their moment and levels are left out. Its PAW file is pslibrary's, regenerated with an added f projector that was set by agreement with VASP.", "r²SCAN can choose the wrong magnetic order, or give one to a crystal that really has none."], "caution": "Some of these results are doubtful; see the notes after them.", "values": {"refractive_index_at_long_wavelengths": 2.9, "electronic_permittivity": 8.41, "refractive_index_at_589_nm": 3.44, "refractive_index_at_589_nm_by_polarisation": {"across c": 3.65, "along c": 2.99}, "birefringence_at_long_wavelengths": 0.39, "birefringence_at_589_nm": 0.655, "abbe_number": null, "onset_of_direct_absorption_at_1_per_μm_eV": 1.86, "onset_above_band_gap_eV": 0.15, "onset_of_direct_absorption_at_10_per_μm_eV": 2.42, "direct_absorption_at_589_nm_per_μm": 7.2, "efficiency_of_an_ideal_solar_cell_0.5_μm_thick_by_direct_absorption_percent": 23.0}, "structure": {"origin_choice": 2, "cell": {"a": 4.005, "c": 8.728}, "sites": [["Nd", "2c", 0.25, 0.25, 0.3634], ["Mn", "2a", 0.75, 0.25, 0], ["P", "2c", 0.25, 0.25, 0.8416], ["O", "2b", 0.75, 0.25, 0.5]], "relaxed_in": "r²SCAN", "starting_structure": "a calculated one from the Materials Project"}, "ground_state": {"method": "r²SCAN", "program": "our DFT code", "energy_above_hull_meV_per_atom": 0, "magnetic_order_without_4f_moments": "antiferromagnetic"}, "notes_on_the_results": {"notes": ["Every transition is moved up by 0.63 eV, which makes the least direct gap 1.86 eV, as in HSE06. The band gap in HSE06 is 1.71 eV, and without phonons nothing is absorbed between the two.", "The transition across r²SCAN's least direct gap, at Z, is allowed: its Kane energy 2|p|²/m is 2.44 eV, as a mean over polarisations (3.7 across c and 0.00 along c). That is summed over the 2 transitions within about 0.03 eV of the lowest.", "Some polarisation reaches 1 per μm at 1.86 eV, and at 2.02 eV all of them do, a spread of 0.16 eV. By axis, it is first reached at 1.86 eV across c and 2.02 eV along c.", "Up to 9 eV, the mean ε₂, smoothed, has peaks of 9.2 at 2.7 eV, 8.2 at 3.4 eV, 8.1 at 5.2 eV and 7.9 at 6.2 eV.", "Light of 589 nm lies above the direct gap, so the index there is the real part of a complex one, which we haven't tested and which can change fast with the wavelength. The mean index rises by 0.5380 from 656 to 486 nm, for an Abbe number of 4.5, which doesn't count, since the crystal absorbs at or near those wavelengths.", "Sunlight (AM1.5G) offers 22.1 mA/cm² above the band gap of 1.71 eV, of which a film 500 nm thick on a mirror, with no reflection at its front, absorbs 17.7 by direct transitions. With only the radiative loss of a perfect absorber with that gap, a film's efficiency would be 23.0%.", "The remaining notes are on the crystal's structure and ground state.", "Without a U, the gap in r²SCAN of a compound with moments on an open d shell can be several times too narrow."]}, "run_times": {"this_property": ["Our DFT code, HSE06 single point with band energies (8 atoms, 75 k-points, bands at 5 k-points, spin-polarised): 2.2 min on 16 vCPUs (AMD EPYC).", "Our DFT code, r²SCAN single point with independent-particle optics, 2 runs (8 atoms, 294 k-points, spin-polarised): 60 s (1 k-point for the optics, 32 empty bands) and 4.5 min (49 empty bands) on 4 vCPUs (AMD EPYC).", "Together these used 57 vCPU-minutes."]}}